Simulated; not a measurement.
{"formula": "Ba3P3I2", "space_group": "Pnma", "property": "orbital make-up of the electronic states", "method": {"name": "r²SCAN+rVV10, with Löwdin's projections of the states", "program": "our DFT code", "known_error": "In our tests on 61 crystals, our DFT code and VASP agreed within 0.05 eV on a centre and 1 point on a share nine times in ten, but another choice of orbitals often changes a share by 10 to 60% of itself, and typically moves a centre by 0.1 eV, or by 0.3 for an early metal's d and 0.7 for a metal's p."}, "notes": ["Our DFT code projects the states on free atoms' orbitals, made orthogonal by Löwdin's method, and our own script averages over energy, so counts and shares are approximate.", "A shell's centre is the mean energy of the middle 80% of its filled states, over all its element's atoms, and its marks are the means around their 10% and 90% points. Its count includes its share of the bonds, so a formally empty shell has one too.", "Energies are from the Fermi level, and states are counted down to −17 eV. A shell may have gaps between its marks, so its centre is a mean and needn't be a level. Weight in a distant band can pull a mark far out, and the centre too.", "Densities of states are of both spins, and are converged to about 5%, except beside narrow peaks and in dips. Those at the Fermi level are averaged over about 0.1 eV, so beside a steep edge they take in its tail.", "The rest of the states lies in shells that aren't named, such as most elements' outer s, or in no orbital, as between the atoms. Most metals' empty p shells aren't projected on, so their neighbours' counts and shares take in part of that weight.", "The empty d shell of Ba is projected on for the shares, and not for the counts.", "The d shell of Ba is wide enough to take in part of the neighbours' states, so its weight at the Fermi level can be too high.", "These states are calculated without spin–orbit coupling, which would split Ba 5p and I 5p."], "structure": {"cell": {"a": 17.328, "b": 4.527, "c": 14.151}, "sites": [["Ba", "4c", 0.1275, 0.25, 0.1179], ["Ba", "4c", 0.3414, 0.25, 0.2875], ["Ba", "4c", 0.3553, 0.25, 0.9602], ["P", "4c", 0.2161, 0.25, 0.6262], ["P", "4c", 0.2776, 0.25, 0.4952], ["P", "4c", 0.2897, 0.25, 0.7487], ["I", "4c", 0.0092, 0.25, 0.3645], ["I", "4c", 0.0302, 0.25, 0.8871]], "relaxed_in": "r²SCAN+rVV10", "starting_structure": "a measured one from the Crystallography Open Database"}, "values": {"filled_shells": {"Ba 5p": {"electrons_per_atom": 6.0, "centre_eV": -13.56, "lower_mark_eV": -14.1, "upper_mark_eV": -12.7}, "P 3p": {"electrons_per_atom": 4.2, "centre_eV": null, "lower_mark_eV": null, "upper_mark_eV": -0.8}, "I 5p": {"electrons_per_atom": 5.7, "centre_eV": -3.3, "lower_mark_eV": -4.1, "upper_mark_eV": -2.5}}, "states_at_the_fermi_level_per_eV_per_atom": 0.17, "mean_states_per_eV_per_atom_in_ranges_from_the_fermi_level": {"−1.5 to 0 eV": 0.46, "−0.3 to 0 eV": 0.25, "0 to 0.3 eV": 0.16, "0 to 1.5 eV": 0.13}, "shares_at_the_fermi_level_percent": {"P 3p": 68, "Ba 5d": 24, "I 5p": 2, "the rest": 5}, "states_at_the_fermi_level_per_eV_per_atom_of_its_element": {"Ba 5d": 0.11, "P 3p": 0.32, "I 5p": 0.015}}, "ground_state": {"method": "r²SCAN+rVV10", "program": "our DFT code", "energy_above_hull_meV_per_atom": 0, "magnetic_order": "none"}, "notes_on_the_results": {"notes": ["Part of P 3p lies far down, among the s bands, which pull its lower mark down to −7.4 eV, and can pull its centre too, which comes out at −2.62 eV, so neither is given as a value.", "Within 1.5 eV of the Fermi level the density of states, per eV and atom and averaged over about 0.1 eV, is highest (1.14) at −1.25 eV. It stays above half of that from −1.38 to −0.88 eV. Unaveraged, it is under 0.002, as in a gap or a very light band, from about −0.77 to −0.52 eV."]}, "run_times": {"this_property": ["Our DFT code, r²SCAN+rVV10 single point with density of states, 2 runs (32 atoms, 72 k-points, 300-point k-mesh for the density of states): 4.2 min each on 16 vCPUs (AMD EPYC).", "Of these, the runs added for the analysis of the shells (methods run: r²SCAN+rVV10) used 66 vCPU-minutes.", "Of these, the runs added for the analysis of the Fermi level (methods run: r²SCAN+rVV10) used 67 vCPU-minutes.", "A calculation may also rest on runs that weren't added for it."]}}